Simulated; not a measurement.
{"formula": "Ni5Pt", "space_group": "P4/mmm", "property": "Bader charges", "method": {"name": "r²SCAN, with Bader's analysis of the density", "program": "our DFT code", "known_error": "In our tests on over 100 crystals, our DFT code's and VASP's mean charges of an element differed by 0.01 e in the median, and by about 0.3 e at most, in perchlorates, where our DFT code's match a calculation with all the electrons."}, "notes": ["Sites are numbered by element in the order of the structure's list, and are given only where an element's atoms differ by 0.05 e or more.", "A Bader charge is not an oxidation state: in a salt it's usually smaller, and in an alloy it also counts how the atoms share the space.", "Our own script averages the atoms' charges, and gives any maximum of the density on a bond between two like atoms of a non-metal or metalloid to those atoms.", "Electrons between the atoms, as in an electride, count as an atom's unless the density has a maximum there.", "The values leave out spin–orbit coupling.", "The remaining notes are on the crystal's structure and ground state.", "r²SCAN can give a metal moments that are too large, or that the real one lacks, and can choose the wrong order."], "caution": "The crystal's structure or ground state is in some doubt; see the notes after the results.", "structure": {"cell": {"a": 2.585, "c": 10.311}, "sites": [["Ni", "1a", 0, 0, 0], ["Ni", "2g", 0, 0, 0.3171], ["Ni", "2h", 0.5, 0.5, 0.1587], ["Pt", "1d", 0.5, 0.5, 0.5]], "relaxed_in": "r²SCAN", "starting_structure": "a calculated one from the Alexandria database"}, "values": {"mean_charges_e": {"Ni": 0.08, "Pt": -0.39}, "charges_of_unlike_sites_e": {"Ni1": -0.01, "Ni2": 0.2, "Ni3": 0.0}, "mean_basin_volumes_Å3": {"Ni": 10.7, "Pt": 15.5}}, "ground_state": {"method": "r²SCAN", "program": "our DFT code", "energy_above_hull_meV_per_atom": 62, "magnetic_order": "ferromagnetic"}, "notes_on_the_results": {"notes": ["The remaining notes are on the crystal's structure and ground state.", "Another structure of this formula, one from Alexandria in space group Cmmm, lies 55 meV per atom below the crystal."]}, "run_times": {"this_property": ["Our DFT code, r²SCAN single point with Bader charges (6 atoms, 1,568 k-points, spin-polarised): 2.0 min on 4 vCPUs (AMD EPYC)."]}}